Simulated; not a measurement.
{"step": "CH3OH* → CH3O* + H*", "covered_by": "CO*, 10 in the cell, or 9.1 a nm²", "face": "Ir(211)", "about": "Part of a network of reactions for the thermal atomic layer deposition of Ir on itself. The slab was cut from the crystal at rev-vdW-DF2's lattice (a = 3.859 Å), and is 8.5 Å thick, with its lowest 50% of atoms held. It has (111) terraces three atoms wide, between (100) steps. In rev-vdW-DF2's tests of this slab with Cl, CO and an adatom, a finer k-mesh than the energies' moved an energy of adsorption by up to 0.008 eV (0.4%), a wider cell (where the site was the same) by 0.009 eV (0.5%), and more held layers by 0.02 eV (1.2%), where the percentages are of those energies' mean size.", "method": "Plane-wave PAW DFT in our DFT code. rev-vdW-DF2 made the structures and vibrations, from starts that learned potentials proposed, and r²SCAN+rVV10, optB88-vdW and RPBE are single points on those structures. optB88-vdW is close kin to rev-vdW-DF2, so their agreement shows little. RPBE has no dispersion, so it binds large fragments too weakly, to the slab and to each other. A star marks what is adsorbed. Energies are electronic, with no zero-point energy unless they say so. PET-MAD ran with D3 dispersion. The slab is Ir72, with its lowest 36 atoms held, in a cell of 1.09 nm² by 25 Å, with a dipole correction. Its k-mesh is 2×2 shifted for structures and 3×3 shifted for energies, which are extrapolated from a Gaussian smearing of 0.2 eV. Each energy had a search for lower electronic states. rev-vdW-DF2's also tested for a magnet, and the other methods have spin only where it found one. In a bond or a structure the slab's atoms are marked (s) and the layer's (l), and z is from the slab's highest atom under the layer alone. Atoms count as bonded within 1.22 times the sum of their covalent radii plus 0.1 Å, and hollows of different stacking aren't told apart. Wavenumbers are with the slab held still, so by the reduced mass the stretch of a bond to one of its atoms is too low, by up to about half where that atom is much the lighter. The layer is held still too, so the stretch of a heavy atom's bond to one of its light atoms can be several times too low. The layer's copies are spectators, and whatever the equation names is added to them. Every structure has that same count, which stay whole on the slab but are arranged anew, and its energy is taken against the layer alone, as its own search arranged it, which needn't be the lowest way. What is added can squeeze the spectators into the rest of a small cell, which can cost more than on a wide face at this coverage. Only a metal atom that is added, bare or in a complex, may bond to spectators, and not if one of its ligands is their like. Any other bond to one counts as another species, and so as another step. Whether such a layer would form, or last at a process's temperature, isn't tested here. Each reactant and product is at its lowest found, in a cell of its own with the whole layer.", "the_layer_alone_in_rev-vdW-DF2": {"copies_by_their_bonds": {"C to 1 Ir": 10}}, "search": "The learned potential PET-MAD began 18 scans and 40 guesses with the bonds half made, tried tops in 64 further arrangements of the spectators, and refined the lowest. DFT tried 2 of its lowest paths, and a lower one may exist. Moves between sites, of the spectators too, are taken to be faster than the step.", "known_errors": ["Against 15 barriers of small molecules on Ru, Rh, Ir and NiAl, derived from measurements (three are those of functionals that match molecular beams, one of them RPBE), the mean absolute error was 0.41 eV (46% of the mean size) in rev-vdW-DF2, 0.50 (55%) in r²SCAN+rVV10, 0.35 (39%) in optB88-vdW and 0.16 (18%) in RPBE. On average rev-vdW-DF2 put the 7 from the gas 0.56 eV (77%) too low, the 5 splittings on the surface 0.29 eV (31%) too low and the 3 recombinations 0.28 eV (22%) too high. In rev-vdW-DF2, 29 differences between them of over 0.2 eV (0.87 on average) were 58% off, and 86% had the right sign. So rev-vdW-DF2 missed our pass mark (0.2 eV and 25%, with differences under 50% off and 85% right in sign). RPBE met it. Trends between faces are barely tested. No measured case had a halogen, a precursor or a large ligand, or was on Mo or a silicide.", "That check is of clean faces. Among spectators only two values were checked, water's binding among O on Ru and CO's barrier to burning among O on Rh (with 0.44 of a layer, against the measured 0.5), and the mean absolute error was 0.18 eV (20% of the mean size) in rev-vdW-DF2, 0.33 (37%) in r²SCAN+rVV10, 0.18 (21%) in optB88-vdW and 0.27 (30%) in RPBE. These are too few for a pass.", "A lower arrangement may exist. A fragment that is no step's reactant has seldom had such a start.", "Of 161 random states and tops on covered faces, a search twice as long from another seed found one lower by over 0.1 eV for 29 (18%), by 1.12 eV at most, and only a higher one for 25. It found one for 1 of the 2 that had none.", "In 14 random cases with no spin in the narrower cells, VASP's r²SCAN+rVV10 gave the saddles' heights over their two ends within 0.008 eV of this program's on average (1.0% of their mean size), and 0.04 eV at worst."], "outcome": "The top is a saddle that was converged on DFT's forces, with a negative curvature along its mode. DFT relaxations from its two sides gave the structures before and after it. Those could stop at 0.05 eV/Å, so either may be a shelf and no true minimum.", "top_above_the_reactants_eV": {"covered": {"rev-vdW-DF2": 0.8, "r²SCAN+rVV10": 0.86, "optB88-vdW": 0.83, "RPBE": 0.93, "range": "0.13 eV, 15% of their mean size (0.06 eV without RPBE)"}, "clean": {"rev-vdW-DF2": 0.55, "r²SCAN+rVV10": 0.63, "optB88-vdW": 0.57, "RPBE": 0.58}}, "top_above_the_free_molecule_eV": {"covered": {"rev-vdW-DF2": 0.17, "r²SCAN+rVV10": 0.0, "optB88-vdW": 0.16, "RPBE": 1.45, "range": "1.45 eV, 326% of their mean size (0.17 eV without RPBE)", "signs": "too near zero to tell"}, "clean": {"rev-vdW-DF2": -0.36, "r²SCAN+rVV10": -0.48, "optB88-vdW": -0.36, "RPBE": 0.31}}, "top_above_the_products_eV": {"covered": {"rev-vdW-DF2": 0.36, "r²SCAN+rVV10": 0.48, "optB88-vdW": 0.37, "RPBE": 0.29, "range": "0.19 eV, 51% of their mean size (0.12 eV without RPBE)"}, "clean": {"rev-vdW-DF2": 1.32, "r²SCAN+rVV10": 1.5, "optB88-vdW": 1.32, "RPBE": 1.27}}, "reaction_energy_eV": {"covered": {"rev-vdW-DF2": 0.43, "r²SCAN+rVV10": 0.38, "optB88-vdW": 0.47, "RPBE": 0.64, "range": "0.26 eV, 54% of their mean size (0.09 eV without RPBE)", "signs": "agree"}, "clean": {"rev-vdW-DF2": -0.77, "r²SCAN+rVV10": -0.87, "optB88-vdW": -0.75, "RPBE": -0.69}}, "rise_of_the_top_from_the_clean_face_eV": {"rev-vdW-DF2": 0.53, "r²SCAN+rVV10": 0.48, "optB88-vdW": 0.52, "RPBE": 1.14, "range": "0.66 eV, 99% of their mean size (0.05 eV without RPBE)", "signs": "agree"}, "rates": {"about": "By transition-state theory, at kT/h over the highest in free energy of the top and the two sides, with no tunnelling, diffusion or count of equivalent paths. Where two fragments meet, a constant is per site, and is to be multiplied by both coverages. The adsorbate's atoms vibrate harmonically on a rigid slab, with imaginary modes and those under 50 cm⁻¹ raised to that, which understates the entropy of what is loosely bound. They leave out the layer's own vibrations and the entropy of its arrangements.", "°C": [200, 300, 400], "forward": {"rev-vdW-DF2_zero_point_change_to_the_top_eV": -0.2, "rev-vdW-DF2_prefactor_over_the_top_at_300_°C_per_s": "2.5e+12", "log10_rate_constant_per_s": {"rev-vdW-DF2": [6.1, 7.2, 8.0], "r²SCAN+rVV10": [5.4, 6.6, 7.5], "optB88-vdW": [5.7, 6.9, 7.7], "RPBE": [4.6, 6.0, 7.0], "range": [1.5, 1.2, 1.0], "range_without_RPBE": [0.7, 0.6, 0.5]}}, "backward": {"rev-vdW-DF2_zero_point_change_to_the_top_eV": -0.09, "rev-vdW-DF2_prefactor_over_the_top_at_300_°C_per_s": "6.0e+12", "log10_rate_constant_per_s": {"rev-vdW-DF2": [9.8, 10.4, 10.8], "r²SCAN+rVV10": [8.6, 9.4, 9.9], "optB88-vdW": [9.8, 10.4, 10.8], "RPBE": [10.6, 11.0, 11.3], "range": [2.0, 1.6, 1.4], "range_without_RPBE": [1.2, 1.0, 0.9]}}, "from_the_gas": {"about": "Of an ideal gas that is trapped at every collision, and then either leaves or takes this step, on 15 sites a nm². It assumes a free way to where the path begins, which may be a ready hole in the layer, so the real chance may be orders of magnitude lower.", "collisions_per_site_and_s_at_10_Pa": [14000.0, 13000.0, 12000.0], "log10_chance_per_collision_if_the_way_in_is_free": {"rev-vdW-DF2": [-4.5, -4.3, -4.2], "r²SCAN+rVV10": [-2.7, -2.9, -2.9], "optB88-vdW": [-4.4, -4.2, -4.1], "RPBE": [-18.2, -15.6, -13.8], "range": [15.5, 12.7, 10.9], "range_without_RPBE": [1.8, 1.4, 1.3]}}}, "in_rev-vdW-DF2": {"apart": {"CH3OH*": "O to 1 Ir", "CH3O*": "O to 2 Ir", "H*": "H to 2 Ir"}, "along_the_path": {"before": {"eV_against_the_top_on_the_structures_mesh": -0.78, "parting_O5–H6_Å": 0.99, "bonded": "O to 1 Ir"}, "top": {"eV_against_the_top_on_the_structures_mesh": 0.0, "parting_O5–H6_Å": 1.54, "bonded": "O to 1 Ir; H to 1 Ir"}, "after": {"eV_against_the_top_on_the_structures_mesh": -0.41, "parting_O5–H6_Å": 2.58, "bonded": "O to 1 Ir; H to 2 Ir"}}, "at_the_top": {"bonds_to_the_slab_Å": {"O5–Ir(s)": [2.09], "H6–Ir(s)": [1.75]}, "own_bonds_Å": {"C1–H2": 1.1, "C1–H3": 1.1, "C1–H4": 1.12, "C1–O5": 1.42}, "bader_charge_e": -0.21, "bader_charges_e": {"C1": 0.49, "H2": 0.04, "H3": 0.03, "H4": -0.0, "O5": -0.93, "H6": 0.17}, "work_function_eV": {"the_layer_alone": 6.43, "with_it": 6.26}, "wavenumbers_cm-1": "848i 70 151 218 247 261 398 722 979 1088 1106 1136 1378 1394 1414 2756 2945 2998", "to_the_nearest_spectators_Å": ["H3–C(l) 2.68", "O5–C(l) 2.81", "H4–C(l) 3.03"], "structure_Å": "C1 0.00 0.00 2.04; H2 -0.50 -0.67 2.76; H3 0.36 0.90 2.57; H4 0.88 -0.53 1.61; O5 -0.94 0.33 1.04; H6 -1.10 -0.94 0.19; Ir(s) -0.39 1.26 -0.75; Ir(s) -0.77 -1.28 -1.49; C(l) 2.33 2.53 1.79; C(l) -2.75 2.49 1.15; C(l) 3.21 -2.41 1.14"}}, "notes": ["In RPBE the reactant lies above the free molecule at this structure, so barriers and rates from that state mean little there."], "doubts": ["The barrier to getting through the layer from the gas has no estimate here, and may be what limits this step."], "run_times": ["a search for a fragment's layers with the learned potential PET-MAD (116 atoms): 2,679 s on 16 vCPUs (AMD EPYC).", "anneals by molecular dynamics, and relaxations with a learned potential, and not DFT (92 atoms): 145 s on one shared H100.", "relaxations with a learned potential, and not DFT (92 atoms): 2 s on one shared H100.", "rev-vdW-DF2 relaxation of a slab in our DFT code, 5 runs (92 atoms): 121 to 552 s each on 16 vCPUs (AMD EPYC).", "rev-vdW-DF2 single point on a slab in our DFT code, with a search for lower electronic states, 3 runs (92 to 98 atoms): 45 to 515 s each on 16 vCPUs (AMD EPYC, Intel Xeon).", "a search for a fragment's poses with the learned potential PET-MAD (78 atoms): 302 s on 16 vCPUs (Intel Xeon).", "a search for a step's saddles with the learned potential PET-MAD, 2 runs (78 to 98 atoms): 427 to 2,071 s each on 16 vCPUs (AMD EPYC, Intel Xeon).", "a search for a fragment's poses among spectators with the learned potential PET-MAD (98 atoms): 337 s on 16 vCPUs (Intel Xeon).", "rev-vdW-DF2 search for a saddle and its ends in our DFT code, with the learned potential PET-MAD choosing the steps (98 atoms): 752 s on 16 vCPUs (AMD EPYC).", "r²SCAN+rVV10 single point on a slab in our DFT code, with a search for lower electronic states, 2 runs (92 to 98 atoms): 243 to 252 s each on 16 vCPUs (AMD EPYC).", "optB88-vdW single point on a slab in our DFT code, with a search for lower electronic states, 2 runs (92 to 98 atoms): 69 to 72 s each on 16 vCPUs (AMD EPYC).", "RPBE single point on a slab in our DFT code, with a search for lower electronic states, 2 runs (92 to 98 atoms): 74 to 98 s each on 16 vCPUs (AMD EPYC, Intel Xeon).", "rev-vdW-DF2 force constants of an adsorbate by finite differences in our DFT code (98 atoms): 964 s on 16 vCPUs (Intel Xeon)."]}